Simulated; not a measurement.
{"material": "Fm-3m Cu(111) on P6₃/mmc Nb₂GaC(0001)", "family": "joints between two conductors", "design": {"substrate": "Nb2GaC", "film": "Cu", "fit": 1}, "method": "One abrupt interface between two stoichiometric slabs in vacuum, at 0 K, with the film strained to the substrate. Indices are on the axes of each space group's standard setting. Each crystal was relaxed beforehand in r²SCAN+rVV10 in VASP. The learned potential PET-MAD ranked its faces and endings, and with D3 chose the arrangement, and but for magnetic metals and some other magnets set the film's thinning and inner displacements and each slab's far face, which DFT holds as they are. r²SCAN+rVV10 in our DFT code (PAW, 480 eV, dipole correction) relaxed up to 6 Å on each side of the interface, and the same atoms of each slab alone, for up to three pairs of endings. The values are those of the pair with the highest work of separation less the cost of its two cuts, which is the potential's less what the bare slabs gain in DFT.", "check_against_measurements": {"summary": "The works were compared with published values for 30 pairs. The 6 pairs of solid elements, whose values rest on estimated surface energies, were 0.27 J/m² off (root mean square), but the 24 of a metal on a carbide, nitride or boride, mostly measured as liquid drops and then raised by 28% (the median by which the solid metals' calculated surface energies exceed their liquids' measured surface tensions), were 1.3 J/m² too high on average, and their differences hardly beat predicting none (1.15 against 1.26 J/m²). The work functions of 41 faces, nearly all of elements, were 0.31 eV off, and 0.11 eV too low on average. Works between other compounds, and the distance, are unchecked. About a fifth of the library was added after this comparison: most of its magnets, ordered alloys and semimetals, every crystal of over 24 atoms, and those with Pr, Nd or a noble gas.", "properties": {"work of separation": {"bar": "missed, with an error in a change of 1.18 J/m², against a bar of 0.45 and 1.44 for predicting no change", "least_change_taken_as_resolved": "1.45 J/m²"}, "contact potential": {"bar": "missed, with an error in a change of 0.41 eV, against a bar of 0.30 and 0.82 for predicting no change", "least_change_taken_as_resolved": "0.45 eV"}}}, "warnings": ["Nothing tests how far the two crystals would react in time, or whether this interface could be grown. Other faces, endings or oxygen contents can give very different values."], "substrate": {"formula": "Nb2GaC", "space_group": "P6_3/mmc", "lattice_lengths_A": [3.126, 3.126, 13.54], "face": "(0001)", "cells_in_the_ending": 1, "outer_planes_before_relaxing": "Nb, C at 1.2 Å, Nb at 2.5 Å", "on_the_relaxed_bare_face": "each element's outermost atom lies at a depth of 0.0 Å for Nb, 1.1 Å for C and 4.6 Å for Ga", "bare_work_function_eV": 4.77}, "film": {"formula": "Cu", "space_group": "Fm-3m", "lattice_lengths_A": [3.569, 3.569, 3.569], "face": "(111)", "cells_in_the_ending": 1, "outer_planes_before_relaxing": "Cu, Cu at 2.1 Å", "note": "The lattice lengths are the unstrained crystal's, and the bare levels the strained film's.", "bare_work_function_eV": 4.78}, "fit": "13 cells of Cu(111) on 9 of Nb₂GaC(0001), with [4-1-3] along [11-20], in 76.2 Å² and 150 atoms; the film is strained by +3.1% and +3.1% in the plane and −2.0% along its normal", "values": {"work_of_separation_J_per_m2": 4.28, "shortest_distance_across_A": 2.48, "contact_potential_eV": 0.01}, "standard_errors": {}, "definitions": {"work_of_separation_J_per_m2": "The energy to part the interface into two relaxed slabs, with the film still strained.", "shortest_distance_across_A": "The shortest distance between an atom of the substrate and one of the film.", "contact_potential_eV": "The film's work function less the substrate's, on the bare faces that join."}, "search": ["the learned potential PET-MAD, with D3's dispersion, relaxed 32 placings of 2 pairs of endings, and has a work of separation of 4.64 J/m² for this one", "Nb₂GaC ends, before relaxing and in one cell of its face, in Nb, C at 1.2 Å, Nb at 2.5 Å"], "other_endings": ["in the same DFT with Nb₂GaC ending in Ga, Nb at 2.2 Å, which ranks 0.82 J/m² behind: contact potential +0.43 eV and work of separation 3.41 J/m², with a bare work function of 4.36 eV for Nb₂GaC and Cu–Ga nearest across (its joined cell's furthest atom, of Ga, moved 0.48 Å)"], "bonding": "shortest distance across 2.48 Å (Cu–Nb, the film's atom first); contacts within 1.17 times their covalent radii and 0.7 Å of both atoms' shortest: Cu–Nb 40.7 per nm² at 2.48–3.12 Å", "structure": {"cell_A": [[9.378, 0.0, 0.0], [-4.689, 8.122, 0.0], [0.0, 0.0, 38.4]], "symbols": "Ga Nb C Nb Ga Nb C Nb Ga Nb C Nb Ga Nb C Nb Ga Nb C Nb Ga Nb C Nb Ga Nb C Nb Ga Nb C Nb Ga Nb C Nb Ga Nb C Nb Ga Nb C Nb Ga Nb C Nb Ga Nb C Nb Ga Nb C Nb Ga Nb C Nb Ga Nb C Nb Ga Nb C Nb Ga Nb C Nb Cu Cu Cu Cu Cu Cu Cu Cu Cu Cu Cu Cu Cu Cu Cu Cu Cu Cu Cu Cu Cu Cu Cu Cu Cu Cu Cu Cu Cu Cu Cu Cu Cu Cu Cu Cu Cu Cu Cu Cu Cu Cu Cu Cu Cu Cu Cu Cu Cu Cu Cu Cu Cu Cu Cu Cu Cu Cu Cu Cu Cu Cu Cu Cu Cu Cu Cu Cu Cu Cu Cu Cu Cu Cu Cu Cu Cu Cu", "substrate_atoms": 72, "positions_from_the_learned_potential_A": [[0.0, 1.8, 7.43], [1.56, 0.9, 9.53], [4.69, 8.12, 10.75], [-0.0, 1.8, 11.98], [1.56, 0.9, 14.14], [0.01, 1.81, 16.29], [-4.68, 8.12, 17.5], [1.53, 0.93, 18.73], [-1.56, 4.51, 7.43], [-0.0, 3.61, 9.53], [7.81, 2.71, 10.75], [-1.57, 4.51, 11.98], [-0.0, 3.61, 14.14], [-1.56, 4.5, 16.29], [7.82, 2.68, 17.53], [0.0, 3.61, 18.72], [-3.12, 7.22, 7.43], [-1.57, 6.32, 9.53], [6.25, 5.41, 10.75], [-3.13, 7.22, 11.98], [-1.56, 6.32, 14.14], [-3.11, 7.23, 16.3], [6.25, 5.41, 17.5], [-1.59, 6.31, 18.74], [3.13, 1.8, 7.43], [4.69, 0.9, 9.53], [-1.57, 8.12, 10.75], [3.12, 1.8, 11.98], [4.69, 0.9, 14.14], [3.14, 1.81, 16.31], [3.12, 0.01, 17.55], [4.67, 0.91, 18.76], [1.57, 4.51, 7.43], [3.12, 3.61, 9.53], [1.56, 2.71, 10.75], [1.56, 4.51, 11.98], [3.13, 3.61, 14.14], [1.56, 4.52, 16.29], [1.58, 2.72, 17.53], [3.14, 3.64, 18.74], [0.0, 7.22, 7.43], [1.56, 6.32, 9.53], [-0.0, 5.41, 10.75], [-0.0, 7.22, 11.98], [1.56, 6.32, 14.14], [-0.0, 7.23, 16.31], [-0.02, 5.42, 17.52], [1.55, 6.27, 18.73], [6.26, 1.8, 7.43], [7.81, 0.9, 9.53], [1.56, 8.12, 10.75], [6.25, 1.8, 11.98], [7.82, 0.9, 14.14], [6.25, 1.8, 16.32], [1.55, 8.12, 17.57], [7.85, 0.87, 18.74], [4.69, 4.51, 7.43], [6.25, 3.61, 9.53], [4.69, 2.71, 10.75], [4.69, 4.51, 11.98], [6.25, 3.61, 14.14], [4.69, 4.5, 16.3], [4.7, 2.71, 17.56], [6.3, 3.63, 18.74], [3.13, 7.22, 7.43], [4.69, 6.32, 9.53], [3.12, 5.41, 10.75], [3.12, 7.22, 11.98], [4.69, 6.32, 14.14], [3.11, 7.23, 16.3], [3.13, 5.42, 17.51], [4.69, 6.32, 18.71], [5.12, 4.81, 30.97], [6.56, 4.39, 28.99], [-3.18, 5.86, 27.0], [5.1, 4.82, 24.97], [6.51, 4.36, 22.95], [-3.25, 5.74, 20.93], [2.6, 4.19, 30.97], [4.04, 3.77, 28.99], [3.67, 5.23, 27.0], [2.57, 4.2, 25.0], [3.92, 3.78, 23.01], [3.6, 5.31, 20.93], [4.4, 2.31, 30.97], [5.84, 1.89, 28.99], [5.48, 3.36, 27.0], [4.37, 2.33, 25.03], [5.82, 1.96, 23.1], [5.06, 3.32, 20.97], [0.07, 3.56, 30.97], [1.51, 3.14, 28.99], [1.15, 4.61, 27.0], [0.07, 3.56, 25.0], [1.48, 3.12, 22.98], [1.28, 4.49, 20.91], [1.87, 1.69, 30.97], [3.32, 1.27, 28.99], [2.95, 2.73, 27.0], [1.86, 1.7, 25.01], [3.29, 1.22, 23.08], [2.74, 2.34, 20.96], [-1.01, 7.93, 30.97], [0.43, 7.52, 28.99], [4.76, 0.86, 27.0], [-1.01, 7.91, 25.02], [0.5, 7.48, 23.09], [4.8, 0.81, 21.26], [6.92, 2.94, 30.97], [-1.01, 2.52, 28.99], [-1.38, 3.98, 27.0], [6.93, 2.95, 25.02], [-1.01, 2.56, 22.99], [-1.37, 4.16, 20.93], [8.73, 1.06, 30.97], [0.79, 0.64, 28.99], [0.43, 2.11, 27.0], [-0.62, 1.08, 25.0], [0.86, 0.65, 22.95], [0.26, 2.1, 20.92], [-3.54, 7.31, 30.97], [-2.09, 6.89, 28.99], [2.23, 0.23, 27.0], [-3.53, 7.3, 24.97], [-2.05, 6.79, 22.99], [-2.26, 8.01, 20.94], [-1.73, 5.43, 30.97], [-0.29, 5.02, 28.99], [-0.65, 6.48, 27.0], [-1.74, 5.41, 24.99], [-0.26, 4.99, 22.98], [-0.24, 6.46, 20.96], [6.2, 0.44, 30.97], [7.65, 0.02, 28.99], [7.28, 1.48, 27.0], [6.22, 0.45, 25.02], [7.71, 0.13, 23.01], [7.08, 1.86, 20.99], [3.32, 6.68, 30.97], [4.76, 6.27, 28.99], [4.4, 7.73, 27.0], [3.32, 6.7, 24.97], [4.75, 6.28, 22.96], [4.52, 7.8, 20.93], [0.79, 6.06, 30.97], [2.24, 5.64, 28.99], [1.87, 7.11, 27.0], [0.79, 6.04, 25.02], [2.22, 5.68, 22.96], [2.09, 7.42, 20.97]], "relaxed_positions_A": [[0.0, 1.8, 7.43], [1.56, 0.9, 9.53], [4.69, 8.12, 10.75], [-0.0, 1.8, 11.98], [1.56, 0.9, 14.14], [-0.01, 1.81, 16.3], [-4.69, 8.12, 17.52], [1.53, 0.93, 18.74], [-1.56, 4.51, 7.43], [-0.0, 3.61, 9.53], [7.81, 2.71, 10.75], [-1.57, 4.51, 11.98], [0.0, 3.61, 14.14], [-1.58, 4.51, 16.31], [7.82, 2.69, 17.55], [0.0, 3.61, 18.73], [-3.12, 7.22, 7.43], [-1.57, 6.32, 9.53], [6.25, 5.41, 10.75], [-3.13, 7.22, 11.98], [-1.56, 6.32, 14.14], [-3.13, 7.23, 16.31], [6.25, 5.41, 17.53], [-1.58, 6.3, 18.76], [3.13, 1.8, 7.43], [4.69, 0.9, 9.53], [-1.57, 8.12, 10.75], [3.12, 1.8, 11.98], [4.69, 0.9, 14.14], [3.12, 1.81, 16.32], [3.12, 0.0, 17.57], [4.67, 0.92, 18.78], [1.57, 4.51, 7.43], [3.12, 3.61, 9.53], [1.56, 2.71, 10.75], [1.56, 4.51, 11.98], [3.13, 3.61, 14.14], [1.55, 4.52, 16.31], [1.57, 2.71, 17.54], [3.12, 3.64, 18.75], [0.0, 7.22, 7.43], [1.56, 6.32, 9.53], [-0.0, 5.41, 10.75], [-0.0, 7.22, 11.98], [1.56, 6.32, 14.14], [-0.01, 7.23, 16.33], [-0.01, 5.42, 17.54], [1.56, 6.27, 18.75], [6.26, 1.8, 7.43], [7.81, 0.9, 9.53], [1.56, 8.12, 10.75], [6.25, 1.8, 11.98], [7.82, 0.9, 14.14], [6.24, 1.8, 16.33], [1.55, 8.12, 17.59], [7.85, 0.88, 18.75], [4.69, 4.51, 7.43], [6.25, 3.61, 9.53], [4.69, 2.71, 10.75], [4.69, 4.51, 11.98], [6.25, 3.61, 14.14], [4.68, 4.5, 16.31], [4.69, 2.71, 17.58], [6.3, 3.63, 18.76], [3.13, 7.22, 7.43], [4.69, 6.32, 9.53], [3.12, 5.41, 10.75], [3.12, 7.22, 11.98], [4.69, 6.32, 14.14], [3.11, 7.23, 16.31], [3.12, 5.42, 17.52], [4.69, 6.32, 18.71], [5.14, 4.83, 31.0], [6.58, 4.41, 29.02], [-3.16, 5.87, 27.02], [5.11, 4.82, 24.99], [6.49, 4.34, 22.96], [-3.27, 5.72, 20.93], [2.62, 4.2, 31.0], [4.06, 3.78, 29.02], [3.69, 5.25, 27.02], [2.56, 4.22, 25.01], [3.88, 3.8, 23.02], [3.58, 5.33, 20.93], [4.42, 2.33, 31.0], [5.86, 1.91, 29.02], [5.5, 3.37, 27.02], [4.37, 2.34, 25.04], [5.79, 1.96, 23.11], [5.03, 3.32, 20.99], [0.09, 3.58, 31.0], [1.53, 3.16, 29.02], [1.17, 4.62, 27.02], [0.07, 3.57, 25.02], [1.47, 3.13, 22.99], [1.27, 4.49, 20.92], [1.89, 1.7, 31.0], [3.34, 1.28, 29.02], [2.97, 2.75, 27.02], [1.87, 1.71, 25.02], [3.29, 1.22, 23.09], [2.71, 2.33, 20.97], [-0.99, 7.95, 31.0], [0.45, 7.53, 29.02], [4.78, 0.87, 27.02], [-1.01, 7.91, 25.03], [0.5, 7.51, 23.11], [4.78, 0.82, 21.25], [6.94, 2.95, 31.0], [-0.99, 2.53, 29.02], [-1.36, 4.0, 27.02], [6.94, 2.95, 25.03], [-1.03, 2.59, 23.01], [-1.36, 4.2, 20.93], [8.75, 1.08, 31.0], [0.81, 0.66, 29.02], [0.45, 2.12, 27.02], [-0.61, 1.09, 25.01], [0.86, 0.65, 22.96], [0.22, 2.09, 20.93], [-3.52, 7.32, 31.0], [-2.07, 6.91, 29.02], [2.25, 0.25, 27.02], [-3.52, 7.31, 24.98], [-2.04, 6.77, 23.0], [-2.26, 7.99, 20.96], [-1.71, 5.45, 31.0], [-0.27, 5.03, 29.02], [-0.63, 6.5, 27.02], [-1.74, 5.4, 25.01], [-0.25, 5.0, 23.0], [-0.23, 6.48, 20.99], [6.22, 0.45, 31.0], [7.67, 0.04, 29.02], [7.3, 1.5, 27.02], [6.23, 0.46, 25.04], [7.72, 0.16, 23.02], [7.05, 1.9, 21.0], [3.34, 6.7, 31.0], [4.78, 6.28, 29.02], [4.42, 7.75, 27.02], [3.32, 6.71, 24.99], [4.74, 6.3, 22.97], [4.54, 7.79, 20.93], [0.81, 6.08, 31.0], [2.25, 5.66, 29.02], [1.89, 7.12, 27.02], [0.79, 6.05, 25.03], [2.2, 5.72, 22.96], [2.1, 7.45, 20.99]], "largest_force_eV_per_A": 0.016}, "run_times": ["structure search with the learned potential PET-MAD and D3 (150 atoms): 222 s on 16 vCPUs (AMD EPYC).", "r²SCAN+rVV10 relaxation of a slab in our DFT code, 5 runs (72 to 150 atoms): 33 to 443 s each on 16 vCPUs (AMD EPYC, Intel Xeon).", "r²SCAN+rVV10 single point of a slab in our DFT code, 5 runs (72 to 150 atoms): 20 to 463 s each on 16 vCPUs (AMD EPYC, Intel Xeon)."]}